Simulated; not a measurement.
{"formula": "Ba2MgUSe5", "space_group": "Cmc2_1", "property": "orbital make-up of the electronic states", "method": {"name": "r²SCAN+rVV10, with Löwdin's projections of the states", "program": "our DFT code", "known_error": "In our tests on 61 crystals, our DFT code and VASP agreed within 0.05 eV on a centre and 1 point on a share nine times in ten, but another choice of orbitals often changes a share by 10 to 60% of itself, and typically moves a centre by 0.1 eV, or by 0.3 for an early metal's d and 0.7 for a metal's p."}, "notes": ["Our DFT code projects the states on free atoms' orbitals, made orthogonal by Löwdin's method, and our own script averages over energy, so counts and shares are approximate.", "A shell's centre is the mean energy of the middle 80% of its filled states, over all its element's atoms, and its marks are the means around their 10% and 90% points. Its count includes its share of the bonds, so a formally empty shell has one too.", "Energies are from the valence-band top, and states are counted down to −12 eV, or −17 for Ba 5p, U 6d and Se 4p. A shell may have gaps between its marks, so its centre is a mean and needn't be a level. Weight in a distant band can pull a mark far out, and the centre too.", "In reality the 5f states of U are much changed by spin–orbit coupling and by correlation, which are left out, so their figures are only a rough guide.", "The shares of the highest filled and the lowest empty state are means over any states that are degenerate with them. Those within 0.3 eV can differ, since a flatter band nearby can outweigh that state.", "The rest of the states lies in shells that aren't named, such as most elements' outer s, or in no orbital, as between the atoms. Most metals' empty p shells aren't projected on, so their neighbours' counts and shares take in part of that weight.", "The empty d shell of Ba is projected on for the shares, and not for the counts.", "The d shells of Ba and U are wide enough to take in part of the neighbours' states, so their weight in the filled states can be too high.", "These states are calculated without spin–orbit coupling, which would split Ba 5p and Se 4p.", "The remaining notes are on the crystal's structure and ground state.", "A partly filled 5f shell has several states in r²SCAN, and a calculation can end in one that is up to 0.1 eV per atom above the lowest, with another gap and another ranking of the magnetic orders.", "The ground state's moments on uranium are the spins alone, without the orbital moments that spin–orbit coupling brings. The real moments on uranium, and their order, may be quite different, or they may vanish.", "r²SCAN puts the filled 5f levels of uranium too high and the empty ones too low, so the real gap may be much wider than r²SCAN's.", "r²SCAN+rVV10 can choose the wrong magnetic order, or give one to a crystal that really has none."], "structure": {"cell": {"a": 4.357, "b": 18.408, "c": 13.296}, "sites": [["Ba", "4a", 0, 0.1084, 0], ["Ba", "4a", 0, 0.1272, 0.3746], ["Mg", "4a", 0, 0.4497, 0.2421], ["U", "4a", 0, 0.2079, 0.6704], ["Se", "4a", 0, 0.0552, 0.6398], ["Se", "4a", 0, 0.2872, 0.0303], ["Se", "4a", 0, 0.3097, 0.3135], ["Se", "4a", 0, 0.3576, 0.6842], ["Se", "4a", 0, 0.4961, 0.9134]], "relaxed_in": "r²SCAN+rVV10", "starting_structure": "a calculated one from the Alexandria database"}, "values": {"filled_shells": {"Ba 5p": {"electrons_per_atom": 6.0, "centre_eV": -13.02, "lower_mark_eV": -13.6, "upper_mark_eV": -11.9}, "U 6d": {"electrons_per_atom": 2.4, "centre_eV": null, "lower_mark_eV": null, "upper_mark_eV": -2.1}, "U 5f": {"electrons_per_atom": 2.9, "centre_eV": -0.95, "lower_mark_eV": -2.4, "upper_mark_eV": -0.3}, "Se 4p": {"electrons_per_atom": 5.0, "centre_eV": -2.42, "lower_mark_eV": -3.8, "upper_mark_eV": -1.4}}, "shares_within_0.3_eV_of_the_valence_band_top_percent": {"U 5f": 78, "Se 4p": 15, "U 6d": 4, "Ba 5d": 2, "the rest": 2}, "shares_within_0.3_eV_of_the_conduction_band_bottom_percent": {"U 5f": 79, "Se 4p": 15, "Ba 5d": 3, "U 6d": 1, "the rest": 3}, "shares_of_the_highest_filled_state_percent": {"U 5f": 77, "Se 4p": 21, "Ba 5d": 1, "U 6d": 1, "the rest": 1}, "shares_of_the_lowest_empty_state_percent": {"U 5f": 81, "Se 4p": 12, "Ba 5d": 3, "the rest": 3}}, "ground_state": {"method": "r²SCAN+rVV10", "program": "our DFT code", "energy_above_hull_meV_per_atom": 22, "magnetic_order": "antiferromagnetic"}, "notes_on_the_results": {"notes": ["Part of U 6d lies far down, among the s bands, which pull its lower mark down to −12.8 eV, and can pull its centre too, which comes out at −4.40 eV, so neither is given as a value.", "The highest energy at which Ba 5p holds most of the states is −12.80 eV, with no empty range between that and the next filled states."]}, "run_times": {"this_property": ["Our DFT code, r²SCAN+rVV10 single point with density of states, 2 runs (36 atoms, 7×7×7 k-mesh, 13×13×13 k-mesh for the density of states, spin-polarised): 3.4 to 4.8 h each on 32 vCPUs (Intel Xeon).", "Of these, the runs added for the analysis of the shells (methods run: r²SCAN+rVV10) used 110 vCPU-hours.", "Of these, the runs added for the analysis of the band edges (methods run: r²SCAN+rVV10) used 153 vCPU-hours.", "A calculation may also rest on runs that weren't added for it."]}}